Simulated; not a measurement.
{"property": "structure and energy of a dislocation's core", "host": "Hf", "host_structure": "hcp", "dislocation": "basal ⟨a⟩ edge dislocation", "burgers_vector": "1/3⟨11-20⟩, 3.16 Å long", "line": "⟨1-100⟩", "glide_plane": "(0001)", "series": "The basal ⟨a⟩ edge dislocation by host and by form, and the dislocations of Hf.", "cell": "A periodic cell of 372 atoms, 5.5 Å long along the line, has two straight dislocations of opposite sign. Each lies 27 Å from the nearest other, and the cell was strained to cancel its mean normal stresses across the line, which leaves shear stresses of up to 0.2 GPa. Like dislocations repeat every 49 Å on a glide plane, which makes a split or spread core narrower than a lone one.", "method": "Plane-wave PAW DFT, at 0 K, with no vibrations or spin–orbit coupling. Every run has a cutoff of 330 eV (the middle of its fade, and below the program's default for many elements) and Gaussian smearing of 0.25 eV. PBEsol relaxed the structures, at its own lattice. The values in r²SCAN and RPBE are single points on those, scaled to each one's own volume. Each supercell's energy follows the DFT code's search for lower electronic states, magnetic ones included. Forces are under 0.005 eV/Å on a 1×1×4 k-mesh that is shifted by a quarter step. The final energies are on eighteen shifted meshes, of 1×1×5 in PBEsol, r²SCAN and RPBE. Their mean stands for one with 3×3 points across the line, and four times as many along it as each has.", "search": "Classical potentials, fitted to other crystals of this sort or to this one, relaxed 60 starts from elasticity, some after heating. DFT relaxed 2 of their lowest results. Only neutral cells of this period were tried.", "definition": "Energies are for each Å of one dislocation, as the mean of the two. The excess is over the same atoms in the perfect crystal, and depends on this cell. The core's energy is that less the array's anisotropic elastic energy, for unsplit dislocations with a core radius of b. So it includes the splitting, whose width this cell sets. The excess volume is the cell's over the crystal's for the same atoms, at the crystal's length along the line. It includes the change that would cancel the final meshes' mean normal stresses across the line, by linear elasticity.", "known_errors": "Three cores were compared with electron micrographs, within a check that failed on semiconductors. r²SCAN makes Al's Lomer core compact, as seen. In PBEsol, Ti's prismatic edge is 7% too narrow, and the partials of Al's 60° dislocation are 24% too far apart (18–36% by other fits, with 30% allowed). Energies, bond lengths and all other cores, including every bcc one, are unchecked. In 8 split or spread cores, a cell with about a third fewer atoms raised the core's energy by 0.02 eV/Å (13%) on average, so a lone dislocation's is probably much lower, as the cell squeezes the splitting. Those tests of size had coarser k-meshes. The structure and its widths are from the relaxation's coarse mesh. In 58 tests of r²SCAN, PBEsol and RPBE on small cells, these settings gave forces within 0.5% of those at 600 eV with the default cores.", "excess_energy_eV_per_ang": {"PBEsol": 0.874, "r²SCAN": 0.984, "RPBE": 0.89}, "agreement": "They span 0.110 eV/Å, or 12% of their mean size.", "in_PBEsol": {"core_energy_eV_per_ang": 0.305, "elastic_energy_eV_per_ang": 0.569, "prefactor_K_eV_per_ang": 0.37, "excess_volume_ang3_per_ang": 2.1, "crystal": {"lattice_ang": {"a": 3.159, "c": 5.005}, "stiffness_GPa": {"C11": 182, "C12": 80, "C13": 72, "C33": 206, "C44": 49}}}, "structure_in_PBEsol": {"about": "z is along the line, and y normal to (0001). The atoms nearest to a core are given as element, x, y and z in Å from its middle, and Löwdin charge in e (less the cell's mean).", "cell_ang": [[49.04, 0.0, 0.0], [0.09, 30.06, 2.74], [0.0, 0.0, 5.47]], "one of the two cores": {"atoms_unlike_the_crystal's_by_common_neighbour_analysis_in_5.47_ang_of_line": {"fcc": 2, "other": 8}, "least_and_greatest_Voronoi_volume_percent_over_the_crystal's": [-5.6, 11.6], "x_ang_at_which_the_edge_component's_slip_reaches_10_25_50_75_and_90_percent": [-9.1, -4.0, 0.0, 4.1, 9.2], "atoms": ["Hf -0.02 -0.65 0.67 -0.04", "Hf -1.46 -0.59 3.41 -0.05", "Hf 1.42 -0.60 3.40 -0.05", "Hf -2.89 -0.50 0.70 -0.05", "Hf 2.86 -0.52 0.69 -0.05", "Hf -4.35 -0.39 3.50 -0.05", "Hf 4.32 -0.42 3.49 -0.05", "Hf 5.80 -0.31 0.81 -0.03", "Hf -5.84 -0.28 0.81 -0.03", "Hf 7.31 -0.22 3.58 -0.02", "Hf -7.35 -0.18 3.59 -0.02", "Hf -0.03 2.06 1.84 0.07", "Hf 1.75 2.09 4.58 0.06", "Hf -1.81 2.10 4.58 0.06", "Hf 8.84 -0.13 0.88 -0.01", "Hf -8.88 -0.09 0.88 -0.01", "Hf 3.50 2.14 1.85 0.05", "Hf -3.56 2.17 1.84 0.05", "Hf 5.20 2.22 4.57 0.03", "Hf 10.38 -0.05 3.63 -0.01", "Hf -5.25 2.25 4.57 0.03", "Hf -10.42 0.00 3.63 -0.01", "Hf 6.86 2.29 1.83 0.02", "Hf -6.91 2.33 1.83 0.02", "Hf 11.94 0.02 0.91 0.00", "Hf -11.98 0.08 0.91 0.00", "Hf -0.02 -3.10 4.47 -0.01", "Hf -1.53 -3.08 1.75 -0.01", "Hf -3.03 -3.01 4.51 -0.01", "Hf 1.48 -3.09 1.74 -0.01", "Hf 2.98 -3.03 4.50 -0.01", "Hf -4.53 -2.92 1.79 0.00", "Hf 4.48 -2.95 1.79 -0.01", "Hf 8.50 2.37 4.56 0.01", "Hf -6.03 -2.82 4.54 0.00", "Hf -8.54 2.41 4.56 0.01", "Hf 5.98 -2.85 4.54 0.00", "Hf -7.54 -2.72 1.82 0.00", "Hf 7.49 -2.76 1.81 0.00", "Hf 13.50 0.10 3.65 0.00"]}}, "run_times": ["PBEsol relaxations of a clean dipole's atoms and cell, in the DFT code, 2 runs (372 atoms): 225 to 228 s each on one H200.", "PBEsol single point of a clean dipole, with a search for lower electronic states, in the DFT code, 18 runs (372 atoms): 159 to 173 s each on one H100.", "r²SCAN single point of a clean dipole, with a search for lower electronic states, in the DFT code, 18 runs (372 atoms): 312 to 336 s each on one H100.", "RPBE single point of a clean dipole, with a search for lower electronic states, in the DFT code, 18 runs (372 atoms): 151 to 178 s each on one H100."]}